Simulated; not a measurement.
{"subject": "A step of wet etching: the Si–Si bond of Si(SiH₃)F₂–SiH₃, attacked in water by HO₂⁻, as an oxidant, with 6 further water molecules", "context": "The cluster is a free molecule that stands for one site of silicon, with no lattice to hold it. The etchant is met in the SC-1 clean. Clusters and etchants are crossed systematically, so this needn't be a workable etch, and one step's rate isn't a film's etch rate.", "cluster_smiles": "F[Si:1](F)([SiH3])[SiH3:2]", "etchant_smiles": "[O-:3][OH:4]", "numbered_atoms": "1 is the centre, 2 leaves it, and 3 or an atom like it attacks, and parts from 4. Protons on N, O, S and halogens are free to move, so the names are of the starting forms.", "total_charge": -1, "method": {"search": "A learned potential (OrbMol-v2), with a correction for the solvent that we fitted to DFT, searched at random for the complexes, intermediates and saddles, with protons passing directly or by way of the other molecules. It kept only paths on which the named etchant breaks the named bond, though a water may bind the centre too, and which leave the cluster's other bonds whole. So an attack by another of the molecules, on another bond or on a capping group may be faster. Most of that search ran on a quicker network that we taught to copy the potential, which then refined the lowest. All structures are closed shells, so no path by way of radicals, or of the solid's own electrons and holes, was searched.", "structures_and_vibrations": "B3LYP-D4 in PySCF, in a C-PCM continuum of water with SMD's radii (but at least 2 Å for metals), then converged the lowest candidates, followed each saddle downhill to both its ends by relaxations in short steps, and gave the vibrations, by differences of its forces. Its basis is def2-SVP on H to F, and def2-TZVP on heavier atoms without the main groups' f functions, with diffuse functions on N, chalcogens and halogens. Every structure, vibration and energy here is from DFT or beyond. ", "energies": "Final energies are single points by PySCF, in the def2-TZVPD basis with density fitting, in SMD's continuum of water at 25 °C, with SMD18's radii for Br and I and at least 2 Å for each metal. Elements past Kr have def2's scalar-relativistic core potentials, and there is no other relativity, no spin–orbit coupling and no counterpoise correction. The second continuum is C-PCM, with 1.2 times the van der Waals radii (1.32 Å for H, and at least 2.4 Å for metals) and no surface tensions. The values in a vacuum are on the same structures. There most ions with two or more negative charges don't bind their last electrons, which only the basis holds in. CCSD(T) is a composite estimate of its basis limit in a vacuum, with ωB97M-V's solvation energy added: Hartree–Fock in quadruple zeta, MP2's correlation extrapolated from triple and quadruple zeta (both by PySCF), and Psi4's DLPNO-CCSD(T) less its local MP2 in triple zeta, with its normal cut-offs, but for a tight one on pairs and looser ones on triples. The bases are jun-cc-pV(n+d)Z for H, B to F and Al to Cl, cc-pwCVnZ for the d block, and aug-cc-pwCVnZ less its highest diffuse shell for the heavier p block, with core potentials from Cu on. The d block's outer cores and the heavier p block's d shells are correlated, and other cores are frozen. On 14 small reactions of ours, the local approximation was 0.014 eV (0.6% of their mean size) from canonical CCSD(T) on average, and at most 0.04 eV (3%), and bound every complex a little too weakly.", "charges_and_bond_orders": "Charges, Wiberg's bond orders (both in intrinsic atomic orbitals) and frontier levels are ωB97M-V's in SMD. Atoms are numbered by their lines in that point's own structure, and angles are in degrees.", "free_energies": "A free energy adds to each method's energy the zero-point and thermal terms of a rigid rotor and harmonic oscillator, with Grimme's free-rotor entropy for soft modes, at 1 mol/L. Each state is the lowest arrangement that was found for it, with no symmetry number or entropy of conformers, so values are for one bond. Changes of conformer and of hydrogen bonds, the moves of protons away from an intermediate's centre or within the reactants' and products' complexes, and a metal's uptake of water are all taken to be fast.", "barriers_and_rates": "The barrier is the largest rise in free energy along the path, from the separate reactants, their complex, or any intermediate that is reached before that rise's top. B3LYP-D4, with estimated thermal terms, judges which minima off the path are so reached. But where such a minimum seemed deep enough to raise the barrier, and its way in lay within about 30 kJ/mol of that top, ωB97M-V at 25 °C settles it for all methods. Every method's barrier is along the path that is lowest by ωB97M-V, which needn't be its own lowest. Rates are Eyring's, with no tunnelling or recrossing. The continuum is that of pure water at 25 °C at every temperature, which is a rough stand-in for a hot or concentrated bath, and its own entropy is counted in the energy. Bringing molecules together costs a gas's entropy here, so a barrier from the separate reactants probably grows too fast with temperature, by roughly 15 kJ/mol in 100 K, and these rates give no reliable activation energy. One sort of minimum off the path doesn't count towards the barrier: one with another of the molecules on its centre, if breaking the named bond from there was found to be clearly easier than returning to the path."}, "known_errors": "These calculations missed their check against measurements, in every method. On 31 measured rates of molecules in water, ωB97M-V's barriers are 13 kJ/mol (17%) off on average, which is over a hundredfold in rate. It orders 49 of 53 clearly different pairs of molecules' rates rightly, but its differences are about as far off as the measured ones are large. Against 19 etch rates of Si, Ge and their compounds, each taken as one site's barrier, it's 27 kJ/mol (30%) off, and orders only 16 of 21 clear pairs rightly, so it doesn't predict selectivities. Its 22 activation energies are 30 kJ/mol (51%) too low on average. No molecule tested an oxidation, fluoride's attack on Si, or any bond of Si or Ge but Si–O, and nothing tested HfO₂, ZrO₂, a low-k film or any III–V compound but AlN. For Si–Si and Si–H bonds, ωB97M-V's barriers are 4 kJ/mol (5%) off on average against five etch rates of silicon, in baths with no oxidant. In our oxidations by peroxides, ωB97M-V is on average 14 kJ/mol (about 12% of the barrier) above CCSD(T) at 100 highest saddles whose O–O is over 1.7 Å, by up to 49, but on average level with it at 292 shorter ones. So a barrier with a long O–O is probably too high, and its choice between two mechanisms with unlike O–O lengths is unreliable. The products' complex is the lowest oxidised form that was found, which may lie further steps beyond the last saddle. In our own tests, three new searches in place of the one, with an earlier and less thorough way of following them up, moved 102 barriers by 4 kJ/mol (6%) on average, 13 of them by over 10, and by at most 26. Converging and vibrating the structures again in a triple-zeta basis on every atom moved 21 smaller cases' barriers by 1.2 kJ/mol (1.4%) on average, and by at most 4. The forces leave out the grid's response. Adding it, on a finer grid, moved 34 structures' free energies by 0.3 kJ/mol on average (0.4% of a typical barrier), and by at most 3.", "separate_reactants": {"about": "The zero of every level is the cluster alone at 1 mol/L, and the etchant together with its waters at 1 mol/L, each in the continuum. The etchant's waters are arranged as in a further search, for forms with fewer hydrogen bonds, whose softer vibrations lower the free energy. ", "cluster": {"centre": "Si2", "centre's_charge": 1.17, "centre's_neighbours": [{"atoms": "Si2–Si5", "group": "SiH₃, which leaves", "length_ang": 2.356, "bond_order": 0.94, "charge": 0.35}, {"atoms": "Si2–F1", "group": "F", "length_ang": 1.63, "bond_order": 0.62, "charge": -0.58, "hydrogen_bonds_accepted": 0, "angle_from_the_leaving_atom": 108}, {"atoms": "Si2–F3", "group": "F", "length_ang": 1.63, "bond_order": 0.62, "charge": -0.58, "hydrogen_bonds_accepted": 0, "angle_from_the_leaving_atom": 108}, {"atoms": "Si2–Si4", "group": "SiH₃", "length_ang": 2.356, "bond_order": 0.94, "charge": 0.35, "angle_from_the_leaving_atom": 120}], "highest_filled_eV": -9.652, "lowest_empty_eV": 0.825}, "etchant_with_its_waters": {"molecules": "HO₂⁻ + 6 H₂O", "highest_filled_eV": -8.924}}, "mechanism": "oxidation in several steps", "lowest_path_found": [{"point": "the reactants' complex", "molecules": "Si₃H₆F₂ + HO₂⁻ + 6 H₂O", "free_energy_at_25_C_kJ_per_mol": {"ωB97M-V": 23.0, "PBE0-D3(BJ)": 23.9, "r²SCAN-D4": 22.0, "LC-ωPBE-D3(BJ)": 26.5, "ωB97M-V in C-PCM": 14.6}, "energy_without_thermal_terms_by_ωB97M-V_kJ_per_mol": -41.4, "centre": "Si2", "centre's_charge": 1.15, "centre's_neighbours": [{"atoms": "Si2–Si5", "group": "SiH₃, which leaves", "length_ang": 2.345, "bond_order": 0.94, "charge": 0.35}, {"atoms": "Si2–F1", "group": "F", "length_ang": 1.658, "bond_order": 0.57, "charge": -0.61, "hydrogen_bonds_accepted": 0, "angle_from_the_leaving_atom": 104}, {"atoms": "Si2–F3", "group": "F", "length_ang": 1.632, "bond_order": 0.61, "charge": -0.59, "hydrogen_bonds_accepted": 0, "angle_from_the_leaving_atom": 113}, {"atoms": "Si2–Si4", "group": "SiH₃", "length_ang": 2.352, "bond_order": 0.94, "charge": 0.35, "angle_from_the_leaving_atom": 124}]}, {"point": "held point 1", "what": "No lower saddle was found for this part, in which Si2–O7 forms. In its place this is the structure relaxed with Si5–O7 held apart, from which DFT falls to this part's other end when it's let go. But that descent doesn't close the held bond, and stops with those atoms still 3.04 Å apart.", "force_left_on_that_bond_eV_per_ang": 0.14, "free_energy_at_25_C_kJ_per_mol": {"ωB97M-V": 31.4, "PBE0-D3(BJ)": 30.7, "r²SCAN-D4": 29.4, "LC-ωPBE-D3(BJ)": 34.0, "ωB97M-V in C-PCM": 22.6}, "energy_without_thermal_terms_by_ωB97M-V_kJ_per_mol": -31.9, "centre": "Si2", "centre's_charge": 1.15, "centre's_neighbours": [{"atoms": "Si2–Si5", "group": "SiH₃, which leaves", "length_ang": 2.365, "bond_order": 0.94, "charge": 0.35}, {"atoms": "Si2–F1", "group": "F", "length_ang": 1.631, "bond_order": 0.62, "charge": -0.58, "hydrogen_bonds_accepted": 0, "angle_from_the_leaving_atom": 110}, {"atoms": "Si2–F3", "group": "F", "length_ang": 1.644, "bond_order": 0.59, "charge": -0.6, "hydrogen_bonds_accepted": 0, "angle_from_the_leaving_atom": 103}, {"atoms": "Si2–Si4", "group": "SiH₃", "length_ang": 2.348, "bond_order": 0.94, "charge": 0.37, "angle_from_the_leaving_atom": 124}], "other_changing_bonds": [{"atoms": "Si5–O7", "length_ang": 3.765, "bond_order": 0}]}, {"point": "intermediate 1", "what": "an adduct", "molecules": "Si₃H₇O₂F₂⁻ + 6 H₂O", "free_energy_at_25_C_kJ_per_mol": {"ωB97M-V": 19.3, "PBE0-D3(BJ)": 19.4, "r²SCAN-D4": 13.7, "LC-ωPBE-D3(BJ)": 23.7, "ωB97M-V in C-PCM": 4.5}, "energy_without_thermal_terms_by_ωB97M-V_kJ_per_mol": -56.9, "centre": "Si2", "centre's_charge": 1.16, "centre's_neighbours": [{"atoms": "Si2–Si5", "group": "SiH₃, which leaves", "length_ang": 2.36, "bond_order": 0.91, "charge": 0.31}, {"atoms": "Si2–F1", "group": "F", "length_ang": 1.653, "bond_order": 0.59, "charge": -0.6, "hydrogen_bonds_accepted": 0, "angle_from_the_leaving_atom": 117}, {"atoms": "Si2–F3", "group": "F", "length_ang": 1.72, "bond_order": 0.48, "charge": -0.65, "hydrogen_bonds_accepted": 0, "angle_from_the_leaving_atom": 91}, {"atoms": "Si2–Si4", "group": "SiH₃", "length_ang": 2.353, "bond_order": 0.92, "charge": 0.34, "angle_from_the_leaving_atom": 126}, {"atoms": "Si2–O7", "group": "OH(O)", "length_ang": 1.957, "bond_order": 0.37, "charge": -0.43, "hydrogen_bonds_accepted": 0, "angle_from_the_leaving_atom": 88}]}, {"point": "saddle 1", "what": "Between the two ends of its descents, H20 moves from O7 to O12.", "unstable_mode_per_cm": "354i", "that_mode_mostly_changes": ["O7–H20", "O12–H20"], "free_energy_at_25_C_kJ_per_mol": {"ωB97M-V": 27.2, "PBE0-D3(BJ)": 20.7, "r²SCAN-D4": 10.4, "LC-ωPBE-D3(BJ)": 28.3, "ωB97M-V in C-PCM": 14.6}, "energy_without_thermal_terms_by_ωB97M-V_kJ_per_mol": -44.2, "centre": "Si2", "centre's_charge": 1.18, "centre's_neighbours": [{"atoms": "Si2–Si5", "group": "SiH₃, which leaves", "length_ang": 2.364, "bond_order": 0.89, "charge": 0.29}, {"atoms": "Si2–F1", "group": "F", "length_ang": 1.664, "bond_order": 0.57, "charge": -0.61, "hydrogen_bonds_accepted": 0, "angle_from_the_leaving_atom": 117}, {"atoms": "Si2–F3", "group": "F", "length_ang": 1.75, "bond_order": 0.45, "charge": -0.66, "hydrogen_bonds_accepted": 0, "angle_from_the_leaving_atom": 88}, {"atoms": "Si2–Si4", "group": "SiH₃", "length_ang": 2.355, "bond_order": 0.91, "charge": 0.31, "angle_from_the_leaving_atom": 126}, {"atoms": "Si2–O7", "group": "O(O)", "length_ang": 1.832, "bond_order": 0.48, "charge": -0.51, "hydrogen_bonds_accepted": 1, "angle_from_the_leaving_atom": 89}], "other_changing_bonds": [{"atoms": "O7–H20", "length_ang": 1.276, "bond_order": 0.36}, {"atoms": "O12–H20", "length_ang": 1.15, "bond_order": 0.48}]}, {"point": "intermediate 2", "what": "an adduct", "molecules": "Si₃H₇O₂F₂⁻ + 6 H₂O", "free_energy_at_25_C_kJ_per_mol": {"ωB97M-V": -28.3, "PBE0-D3(BJ)": -24.2, "r²SCAN-D4": -29.7, "LC-ωPBE-D3(BJ)": -19.5, "ωB97M-V in C-PCM": -41.7}, "energy_without_thermal_terms_by_ωB97M-V_kJ_per_mol": -111.2, "centre": "Si2", "centre's_charge": 1.18, "centre's_neighbours": [{"atoms": "Si2–Si5", "group": "SiH₃, which leaves", "length_ang": 2.365, "bond_order": 0.89, "charge": 0.3}, {"atoms": "Si2–F1", "group": "F", "length_ang": 1.747, "bond_order": 0.45, "charge": -0.66, "hydrogen_bonds_accepted": 0, "angle_from_the_leaving_atom": 88}, {"atoms": "Si2–F3", "group": "F", "length_ang": 1.677, "bond_order": 0.55, "charge": -0.59, "hydrogen_bonds_accepted": 1, "angle_from_the_leaving_atom": 118}, {"atoms": "Si2–Si4", "group": "SiH₃", "length_ang": 2.359, "bond_order": 0.91, "charge": 0.31, "angle_from_the_leaving_atom": 128}, {"atoms": "Si2–O7", "group": "O(O)", "length_ang": 1.808, "bond_order": 0.51, "charge": -0.55, "hydrogen_bonds_accepted": 1, "angle_from_the_leaving_atom": 87}]}, {"point": "saddle 2", "what": "Between the two ends of its descents, Si5–O6 forms, Si2–Si5 breaks, O6–O7 breaks and H29 moves from O12 to O7.", "unstable_mode_per_cm": "400i", "that_mode_mostly_changes": ["O6–O7", "Si5–O6"], "free_energy_at_25_C_kJ_per_mol": {"ωB97M-V": 2.2, "PBE0-D3(BJ)": -6.7, "r²SCAN-D4": -35.9, "LC-ωPBE-D3(BJ)": 28.5, "ωB97M-V in C-PCM": -10.0}, "energy_without_thermal_terms_by_ωB97M-V_kJ_per_mol": -71.9, "centre": "Si2", "centre's_charge": 1.33, "centre's_neighbours": [{"atoms": "Si2–Si5", "group": "SiH₃, which leaves", "length_ang": 2.487, "bond_order": 0.64, "charge": 0.25}, {"atoms": "Si2–F1", "group": "F", "length_ang": 1.679, "bond_order": 0.52, "charge": -0.63, "hydrogen_bonds_accepted": 0, "angle_from_the_leaving_atom": 168}, {"atoms": "Si2–F3", "group": "F", "length_ang": 1.675, "bond_order": 0.53, "charge": -0.6, "hydrogen_bonds_accepted": 1, "angle_from_the_leaving_atom": 90}, {"atoms": "Si2–Si4", "group": "SiH₃", "length_ang": 2.361, "bond_order": 0.88, "charge": 0.28, "angle_from_the_leaving_atom": 94}, {"atoms": "Si2–O6", "group": "O(O)", "length_ang": 1.684, "bond_order": 0.7, "charge": -0.59, "hydrogen_bonds_accepted": 0, "angle_from_the_leaving_atom": 72}], "other_changing_bonds": [{"atoms": "Si5–O6", "length_ang": 2.526, "bond_order": 0.16}, {"atoms": "O6–O7", "length_ang": 1.625, "bond_order": 0.79}]}, {"point": "the products' complex", "molecules": "Si₃H₇O₂F₂⁻ + 6 H₂O", "free_energy_at_25_C_kJ_per_mol": {"ωB97M-V": -585.3, "PBE0-D3(BJ)": -554.7, "r²SCAN-D4": -569.6, "LC-ωPBE-D3(BJ)": -571.1, "ωB97M-V in C-PCM": -595.9}, "energy_without_thermal_terms_by_ωB97M-V_kJ_per_mol": -668.7, "centre": "Si2", "centre's_charge": 1.57, "centre's_neighbours": [{"atoms": "Si2–Si5", "group": "SiH₃(O), which leaves", "length_ang": 3.089, "bond_order": 0, "charge": 1.02}, {"atoms": "Si2–F1", "group": "F", "length_ang": 1.758, "bond_order": 0.44, "charge": -0.63, "hydrogen_bonds_accepted": 1}, {"atoms": "Si2–F3", "group": "F", "length_ang": 1.783, "bond_order": 0.42, "charge": -0.62, "hydrogen_bonds_accepted": 1}, {"atoms": "Si2–Si4", "group": "SiH₃", "length_ang": 2.347, "bond_order": 0.88, "charge": 0.28}, {"atoms": "Si2–O6", "group": "O(Si)", "length_ang": 1.669, "bond_order": 0.68, "charge": -1.01, "hydrogen_bonds_accepted": 0}, {"atoms": "Si2–O12", "group": "OH", "length_ang": 1.67, "bond_order": 0.72, "charge": -0.89, "hydrogen_bonds_accepted": 1}]}], "barrier": {"at_25_C_kJ_per_mol": {"ωB97M-V": 31.4, "PBE0-D3(BJ)": 30.7, "r²SCAN-D4": 29.4, "LC-ωPBE-D3(BJ)": 48.0, "ωB97M-V in C-PCM": 31.6}, "range_over_the_methods_kJ_per_mol": 18.6, "that_range_as_percent_of_ωB97M-V's_barrier": 59, "by_ωB97M-V_it_runs": "from the separate reactants to held point 1", "its_parts_by_ωB97M-V_kJ_per_mol": {"energy_in_a_vacuum": -98.1, "the_continuum": 66.2, "zero_point_energy": 6.5, "thermal_enthalpy": -2.2, "minus_T_times_entropy": 58.9}, "the_same_rise_by_the_structures'_B3LYP-D4_kJ_per_mol": 28.6}, "rates": [{"celsius": 25, "barrier_by_ωB97M-V_kJ_per_mol": 31.4, "log10_of_the_rate_per_second_with_1_mol_per_L_of_etchant": {"ωB97M-V": 7.3, "PBE0-D3(BJ)": 7.4, "r²SCAN-D4": 7.6, "LC-ωPBE-D3(BJ)": 4.4, "ωB97M-V in C-PCM": 7.3}, "log10_of_the_dilute_rate_constant_from_the_separate_reactants_by_ωB97M-V_L_per_mol_s": 7.3}, {"celsius": 80, "barrier_by_ωB97M-V_kJ_per_mol": 42.3, "log10_of_the_rate_per_second_with_1_mol_per_L_of_etchant": {"ωB97M-V": 6.6, "PBE0-D3(BJ)": 6.7, "r²SCAN-D4": 6.9, "LC-ωPBE-D3(BJ)": 5.8, "ωB97M-V in C-PCM": 7.9}}], "other_minima": [{"point": "intermediate 3", "what": "an adduct", "molecules": "Si₃H₇OF₂⁻ + H₂O₂ + 5 H₂O", "free_energy_at_25_C_kJ_per_mol": {"ωB97M-V": -34.7, "PBE0-D3(BJ)": -30.2, "r²SCAN-D4": -30.4, "LC-ωPBE-D3(BJ)": -30.7, "ωB97M-V in C-PCM": -45.2}, "energy_without_thermal_terms_by_ωB97M-V_kJ_per_mol": -116.1, "centre": "Si2", "centre's_charge": 1.16, "centre's_neighbours": [{"atoms": "Si2–Si5", "group": "SiH₃, which leaves", "length_ang": 2.354, "bond_order": 0.92, "charge": 0.32}, {"atoms": "Si2–F1", "group": "F", "length_ang": 1.8, "bond_order": 0.41, "charge": -0.64, "hydrogen_bonds_accepted": 1, "angle_from_the_leaving_atom": 88}, {"atoms": "Si2–F3", "group": "F", "length_ang": 1.785, "bond_order": 0.41, "charge": -0.64, "hydrogen_bonds_accepted": 1, "angle_from_the_leaving_atom": 93}, {"atoms": "Si2–Si4", "group": "SiH₃", "length_ang": 2.359, "bond_order": 0.91, "charge": 0.29, "angle_from_the_leaving_atom": 121}, {"atoms": "Si2–O12", "group": "OH", "length_ang": 1.689, "bond_order": 0.69, "charge": -0.87, "hydrogen_bonds_accepted": 1, "angle_from_the_leaving_atom": 118}]}], "ways_into_side_wells": [{"from": "the reactants' complex", "to": "an adduct", "point": "held point 2", "what": "No lower saddle was found for this part, in which Si2–O8 forms. In its place this is the structure relaxed with Si2–O8 held apart, from which DFT falls to the bonded side when it's let go.", "force_left_on_that_bond_eV_per_ang": 0.11, "free_energy_at_25_C_kJ_per_mol": {"ωB97M-V": 29.6, "PBE0-D3(BJ)": 31.5, "r²SCAN-D4": 29.7, "LC-ωPBE-D3(BJ)": 32.9, "ωB97M-V in C-PCM": 29.8}, "energy_without_thermal_terms_by_ωB97M-V_kJ_per_mol": -35.4, "centre": "Si2", "centre's_charge": 1.16, "centre's_neighbours": [{"atoms": "Si2–Si5", "group": "SiH₃, which leaves", "length_ang": 2.359, "bond_order": 0.94, "charge": 0.36}, {"atoms": "Si2–F1", "group": "F", "length_ang": 1.634, "bond_order": 0.61, "charge": -0.59, "hydrogen_bonds_accepted": 0, "angle_from_the_leaving_atom": 108}, {"atoms": "Si2–F3", "group": "F", "length_ang": 1.635, "bond_order": 0.61, "charge": -0.57, "hydrogen_bonds_accepted": 1, "angle_from_the_leaving_atom": 109}, {"atoms": "Si2–Si4", "group": "SiH₃", "length_ang": 2.359, "bond_order": 0.94, "charge": 0.34, "angle_from_the_leaving_atom": 121}, {"atoms": "Si2–O8", "group": "OH₂", "length_ang": 3.366, "bond_order": 0.03, "charge": -0.85, "hydrogen_bonds_accepted": 0, "angle_from_the_leaving_atom": 69}]}, {"from": "an adduct", "to": "intermediate 3", "point": "saddle 3", "what": "Between the two ends of its descents, H21 moves from O8 to O6.", "unstable_mode_per_cm": "185i", "that_mode_mostly_changes": ["O6–H21", "O8–H21"], "free_energy_at_25_C_kJ_per_mol": {"ωB97M-V": 10.8, "PBE0-D3(BJ)": 10.9, "r²SCAN-D4": 6.6, "LC-ωPBE-D3(BJ)": 10.8, "ωB97M-V in C-PCM": 7.3}, "energy_without_thermal_terms_by_ωB97M-V_kJ_per_mol": -57.3, "centre": "Si2", "centre's_charge": 1.17, "centre's_neighbours": [{"atoms": "Si2–Si5", "group": "SiH₃, which leaves", "length_ang": 2.356, "bond_order": 0.92, "charge": 0.32}, {"atoms": "Si2–F1", "group": "F", "length_ang": 1.746, "bond_order": 0.46, "charge": -0.66, "hydrogen_bonds_accepted": 0, "angle_from_the_leaving_atom": 89}, {"atoms": "Si2–F3", "group": "F", "length_ang": 1.664, "bond_order": 0.57, "charge": -0.59, "hydrogen_bonds_accepted": 1, "angle_from_the_leaving_atom": 119}, {"atoms": "Si2–Si4", "group": "SiH₃", "length_ang": 2.357, "bond_order": 0.92, "charge": 0.3, "angle_from_the_leaving_atom": 124}, {"atoms": "Si2–O8", "group": "OH₂", "length_ang": 1.89, "bond_order": 0.42, "charge": -0.78, "hydrogen_bonds_accepted": 0, "angle_from_the_leaving_atom": 92}], "other_changing_bonds": [{"atoms": "O6–H21", "length_ang": 1.317, "bond_order": 0.33}, {"atoms": "O8–H21", "length_ang": 1.125, "bond_order": 0.52}]}], "net_reaction": {"about": "That bond's reaction with the neutral reagent, between separate molecules in the continuum with no explicit water, each at 1 mol/L but for water, which is pure. The path's own products may differ from these, as by taking up water. Against eight measured equilibria, ωB97M-V's net reactions are 28 kJ/mol (109%) too favourable for the four in which HF replaces a borate's OH, and 6 (47%) off on average for the rest.", "smiles": "F[Si](F)([SiH3])[SiH3] + OO >> F[Si](F)([SiH3])O[SiH3] + O", "free_energy_at_25_C_kJ_per_mol": {"ωB97M-V": -549.8, "PBE0-D3(BJ)": -523.6, "r²SCAN-D4": -539.0, "LC-ωPBE-D3(BJ)": -538.9, "CCSD(T)": -560.7, "ωB97M-V in C-PCM": -552.3}, "energy_without_thermal_terms_by_ωB97M-V_kJ_per_mol": -565.6}, "other_saddles_or_held_points": {"about": "These are the structures' own B3LYP-D4 energies, with no thermal terms, above the reactants' complex. None is on the paths above.", "list": [{"between": ["intermediate 1", "an intermediate with the bond whole"], "is_a_saddle": true, "energy_kJ_per_mol": -3.8, "changing_bonds_ang": ["Si–O 2.33", "Si–O 2.24"]}, {"between": ["intermediate 2", "an intermediate with the bond whole"], "is_a_saddle": true, "energy_kJ_per_mol": -0.6, "changing_bonds_ang": ["Si–O 2.83", "Si–O 2.11"]}, {"between": ["the reactants' complex", "intermediate 2"], "is_a_saddle": false, "energy_kJ_per_mol": 15.7, "changing_bonds_ang": ["Si–O 3.77"]}]}, "starts_in_the_search": 7799, "doubts": ["Some of these results are doubtful; see the notes after them."], "series": ["Si–SiH₃, with F or SiH₃ on the centre, in which what changes is the number of SiH₃ groups on the centre", "Si(SiH₃)–SiH₃, with H or F on the centre, in which what changes is the number of F groups on the centre", "Si(SiH₃)–SiH₃, with OH or F on the centre, in which what changes is the number of F groups on the centre", "MF₂ with two M′H₃ groups, one of which leaves, in which what changes is the elements M and M′", "Si(SiH₃)F₂–SiH₃ with each etchant"], "structures_ang": {"the separate cluster": ["F 0.910 0.989 1.767", "Si 0.670 0.075 0.439", "F 2.112 -0.649 0.212", "Si 0.292 1.518 -1.384", "Si -0.909 -1.588 0.980", "H 1.452 2.432 -1.536", "H -0.944 2.298 -1.127", "H 0.124 0.700 -2.611", "H -2.196 -0.929 1.316", "H -0.420 -2.374 2.141", "H -1.090 -2.474 -0.197"], "the reactants' complex": ["F 0.871 1.452 4.214", "Si 0.743 0.919 2.650", "F 1.497 2.164 1.912", "Si 2.102 -1.001 2.627", "Si -1.567 0.893 2.248", "O 0.473 0.986 -0.863", "O 0.634 0.135 0.304", "O -2.942 -1.491 -1.365", "O -1.998 1.015 -1.704", "O 0.224 3.629 -0.535", "O 2.082 -0.057 -2.596", "O -0.448 -2.194 -0.404", "O 1.300 -2.647 -2.493", "H 3.325 -0.735 1.826", "H 1.376 -2.156 2.045", "H 2.513 -1.356 4.012", "H -1.984 -0.476 1.853", "H -1.915 1.847 1.168", "H -2.324 1.275 3.472", "H 0.187 -0.724 0.047", "H -2.671 -0.540 -1.475", "H -3.583 -1.489 -0.638", "H -2.457 1.652 -1.137", "H -1.049 0.983 -1.343", "H -0.458 3.820 -1.195", "H 0.335 2.636 -0.574", "H 1.477 0.384 -1.902", "H 2.987 0.086 -2.280", "H 0.108 -2.428 -1.186", "H -1.351 -2.022 -0.761", "H 0.888 -2.850 -3.347", "H 1.625 -1.710 -2.579"], "held point 1": ["F 2.109 0.300 -2.262", "Si 2.839 0.747 -0.874", "F 4.097 1.634 -1.452", "Si 1.491 2.248 0.328", "Si 3.918 -1.121 0.098", "O -0.531 -0.711 0.955", "O 0.242 -0.374 -0.232", "O 1.274 -1.076 2.836", "O -2.010 1.315 1.636", "O -1.896 -2.821 0.366", "O -1.626 0.317 -2.066", "O -3.268 -1.897 -1.779", "O -2.820 2.414 -0.699", "H 1.154 1.701 1.661", "H 0.272 2.593 -0.439", "H 2.275 3.499 0.535", "H 4.444 -0.727 1.429", "H 5.055 -1.490 -0.786", "H 3.004 -2.279 0.240", "H -0.449 -0.106 -0.897", "H 0.596 -0.923 2.106", "H 1.756 -0.239 2.898", "H -1.425 0.525 1.366", "H -2.765 0.924 2.100", "H -1.322 -2.009 0.603", "H -1.271 -3.536 0.178", "H -2.260 -0.438 -2.018", "H -2.094 1.080 -1.651", "H -2.773 -2.315 -1.024", "H -3.181 -2.519 -2.516", "H -2.536 2.063 0.189", "H -2.298 3.220 -0.827"], "intermediate 1": ["F -0.169 -0.072 2.476", "Si -0.808 -1.512 1.975", "F -1.128 -1.984 3.598", "Si -3.075 -1.510 1.344", "Si 0.703 -3.302 1.694", "O -1.217 0.139 -0.325", "O -0.394 -0.970 0.141", "O -0.168 2.406 0.300", "O -1.077 -0.092 -2.917", "O 2.324 1.833 1.217", "O 1.038 3.378 -1.941", "O 1.990 -0.313 -0.469", "O 1.527 0.815 -2.911", "H -3.303 -1.942 -0.059", "H -3.818 -2.471 2.212", "H -3.722 -0.184 1.550", "H 1.404 -3.350 0.384", "H -0.049 -4.579 1.847", "H 1.735 -3.267 2.768", "H 0.584 -0.705 -0.088", "H -0.587 1.491 0.097", "H -0.808 2.890 0.841", "H -1.169 -0.039 -1.907", "H -1.210 -1.024 -3.141", "H 1.418 2.142 0.959", "H 2.929 2.508 0.875", "H 0.529 3.107 -1.136", "H 0.404 3.864 -2.489", "H 1.899 0.095 -1.371", "H 2.223 0.439 0.130", "H 1.385 1.754 -2.642", "H 0.611 0.456 -3.012"], "saddle 1": ["F -0.221 -0.058 2.540", "Si -0.799 -1.476 1.887", "F -1.160 -2.048 3.502", "Si -3.073 -1.489 1.274", "Si 0.721 -3.273 1.666", "O -1.183 0.177 -0.261", "O -0.335 -0.921 0.204", "O -0.147 2.431 0.317", "O -1.105 -0.119 -2.823", "O 2.326 1.783 1.145", "O 1.024 3.332 -1.965", "O 1.911 -0.280 -0.450", "O 1.484 0.741 -2.807", "H -3.314 -1.856 -0.149", "H -3.825 -2.496 2.085", "H -3.759 -0.191 1.534", "H 1.499 -3.329 0.397", "H -0.025 -4.561 1.769", "H 1.707 -3.267 2.786", "H 0.856 -0.597 -0.119", "H -0.571 1.503 0.125", "H -0.778 2.922 0.861", "H -1.176 -0.036 -1.805", "H -1.243 -1.057 -3.019", "H 1.424 2.143 0.930", "H 2.954 2.434 0.797", "H 0.524 3.093 -1.143", "H 0.386 3.802 -2.523", "H 1.807 0.114 -1.384", "H 2.172 0.485 0.149", "H 1.355 1.697 -2.592", "H 0.561 0.396 -2.929"], "intermediate 2": ["F -4.112 -0.600 0.369", "Si -2.475 -0.081 0.046", "F -1.958 -1.016 1.339", "Si -2.980 2.153 0.613", "Si -2.658 -1.105 -2.078", "O -0.113 1.123 0.626", "O -0.767 0.314 -0.401", "O 1.378 -0.462 2.350", "O 1.699 2.440 -0.817", "O 0.267 -2.815 1.225", "O 1.113 -1.495 -1.091", "O 3.281 0.250 -1.060", "O 3.970 -0.114 1.601", "H -2.194 3.151 -0.162", "H -4.418 2.458 0.362", "H -2.750 2.434 2.061", "H -3.732 -0.425 -2.858", "H -3.081 -2.527 -1.924", "H -1.436 -1.101 -2.929", "H 0.513 1.674 0.073", "H 0.854 0.123 1.754", "H 1.093 -1.364 2.085", "H 1.388 2.704 -1.697", "H 2.322 1.679 -0.975", "H 0.613 -2.515 0.354", "H -0.598 -2.369 1.288", "H 0.401 -0.828 -0.894", "H 0.881 -1.868 -1.955", "H 2.567 -0.424 -1.136", "H 3.607 0.147 -0.134", "H 4.288 0.688 2.043", "H 3.037 -0.233 1.923"], "saddle 2": ["F 0.955 2.522 1.219", "Si 0.746 2.300 -0.432", "F 2.251 1.577 -0.566", "Si 0.734 4.591 -1.001", "Si 0.159 1.539 -2.726", "O -0.615 1.313 -0.332", "O -1.319 1.085 1.114", "O 1.890 -1.205 0.209", "O -0.278 -2.284 -1.016", "O -2.495 -1.288 0.384", "O -0.501 -4.426 0.702", "O 0.437 -0.488 2.428", "O -1.399 -2.606 2.624", "H 1.821 4.866 -1.983", "H -0.551 4.912 -1.684", "H 0.898 5.550 0.129", "H -1.188 1.957 -3.213", "H 1.130 2.148 -3.696", "H 0.258 0.066 -2.949", "H -1.851 0.292 0.839", "H 2.189 -0.359 -0.167", "H 1.452 -0.954 1.058", "H -0.183 -2.290 -1.980", "H 0.539 -1.841 -0.663", "H -2.276 -1.764 1.218", "H -1.783 -1.587 -0.227", "H -0.380 -3.747 -0.004", "H 0.378 -4.809 0.836", "H -0.160 0.191 2.008", "H 0.872 -0.041 3.170", "H -0.704 -1.913 2.665", "H -1.024 -3.303 2.038"], "the products' complex": ["F 0.704 -1.534 -1.605", "Si -0.739 -0.659 -1.110", "F -2.236 0.194 -0.653", "Si -2.069 -1.835 -2.643", "Si -1.362 -1.184 1.870", "O -0.547 -1.227 0.448", "O -2.920 2.360 0.831", "O 2.646 1.112 -1.843", "O 3.340 0.338 0.675", "O -0.160 2.785 0.456", "O 1.540 1.704 2.271", "O -0.035 0.817 -1.448", "O 2.523 -2.287 0.263", "H -2.777 -0.900 -3.566", "H -1.340 -2.815 -3.498", "H -3.131 -2.599 -1.926", "H -2.755 -1.673 1.718", "H -0.644 -2.073 2.816", "H -1.393 0.185 2.443", "H -2.748 1.543 0.313", "H 2.955 0.842 -0.937", "H 3.081 0.493 -2.449", "H 3.062 -0.606 0.630", "H 2.686 0.779 1.269", "H -0.118 2.106 -0.262", "H -1.105 2.770 0.721", "H 1.032 1.155 2.886", "H 0.866 2.096 1.653", "H 0.927 0.810 -1.680", "H -3.152 2.045 1.718", "H 2.056 -2.672 1.020", "H 1.814 -2.070 -0.382"], "intermediate 3": ["F -0.171 1.681 -1.652", "Si 1.046 0.373 -1.428", "F 2.246 -0.925 -1.183", "Si 2.178 1.610 0.231", "Si 1.582 0.602 -3.709", "O -3.741 0.499 -0.289", "O -2.963 -0.617 -0.767", "O -1.814 2.152 0.481", "O -0.078 -1.577 1.560", "O 2.554 -2.405 1.104", "O -2.739 -2.223 1.392", "O -0.163 -0.724 -0.996", "O -0.633 0.880 2.628", "H 2.467 0.793 1.443", "H 3.504 2.043 -0.303", "H 1.480 2.846 0.684", "H 0.361 0.472 -4.558", "H 2.140 1.959 -3.982", "H 2.577 -0.383 -4.219", "H -1.093 -0.417 -1.037", "H -3.031 1.141 0.019", "H -1.367 1.712 1.246", "H 0.821 -1.965 1.644", "H -1.780 -2.112 1.596", "H -1.186 2.070 -0.268", "H 2.504 -1.872 0.280", "H -3.205 -1.859 2.161", "H -2.925 -1.218 0.030", "H -0.104 -1.290 0.610", "H 3.223 -1.959 1.645", "H -1.294 0.742 3.323", "H -0.396 -0.029 2.316"], "held point 2": ["F -1.564 -4.021 -0.992", "Si -0.520 -2.840 -0.559", "F -0.433 -3.055 1.060", "Si -1.594 -0.794 -1.031", "Si 1.577 -3.348 -1.513", "O 0.205 1.077 1.684", "O 0.881 1.703 2.820", "O 1.878 -0.766 0.572", "O -2.090 2.356 1.386", "O -1.086 -0.875 2.982", "O 2.413 0.804 -1.746", "O 1.015 2.650 -0.337", "O -1.621 3.369 -1.106", "H -0.610 0.305 -1.099", "H -2.257 -0.947 -2.353", "H -2.618 -0.515 0.006", "H 2.062 -2.179 -2.284", "H 2.549 -3.709 -0.453", "H 1.410 -4.500 -2.438", "H 1.764 1.297 2.796", "H 1.256 -0.124 1.002", "H 2.131 -0.313 -0.260", "H -2.782 1.682 1.453", "H -1.227 1.861 1.542", "H -0.894 -1.690 2.493", "H -0.604 -0.163 2.473", "H 1.855 0.457 -2.458", "H 1.872 1.522 -1.322", "H 0.722 2.068 0.422", "H 0.169 2.954 -0.732", "H -1.894 2.980 -0.236", "H -1.962 2.754 -1.773"], "saddle 3": ["F -0.737 -3.802 -0.497", "Si 0.194 -2.349 -0.229", "F 0.143 -2.636 1.409", "Si -1.548 -1.048 -1.139", "Si 1.942 -3.305 -1.487", "O 0.298 0.936 1.578", "O 1.240 1.170 2.658", "O 1.253 -0.848 0.213", "O -1.765 2.701 1.657", "O -1.639 -0.701 2.684", "O 2.030 0.631 -1.907", "O 1.071 2.689 -0.438", "O -1.557 3.560 -0.935", "H -1.551 -1.212 -2.622", "H -2.881 -1.503 -0.654", "H -1.431 0.409 -0.862", "H 1.446 -3.721 -2.828", "H 3.121 -2.421 -1.699", "H 2.424 -4.538 -0.800", "H 0.925 0.572 3.358", "H 0.815 -0.043 0.865", "H 1.599 -0.368 -0.590", "H -2.547 2.183 1.898", "H -1.014 2.051 1.673", "H -1.233 -1.564 2.504", "H -0.996 -0.067 2.286", "H 1.451 0.447 -2.662", "H 1.663 1.456 -1.489", "H 0.828 2.111 0.326", "H 0.204 3.046 -0.737", "H -1.754 3.248 -0.017", "H -1.991 2.916 -1.515"]}, "notes_on_the_results": {"doubts": ["A side branch leads to intermediate 3, with another of the molecules bound to the centre. By our calculation of a like case, in which that molecule is the etchant, breaking the named bond from there, or one like it, is easier than returning to the path. That rival reaction may well be the main one, and the barrier leaves its branch out.", "The highest point of the climb is held point 1, and no saddle, so the barrier is only a rough one."]}, "run_times": ["search by a learned potential (OrbMol-v2) plus a model of solvation (32 atoms): 682 s on 32 vCPUs (AMD EPYC).", "convergence of saddles, with the descents to their ends, by B3LYP-D4 in C-PCM water, in PySCF, 8 runs (32 atoms): 501 to 1,526 s each on 16 vCPUs (AMD EPYC, Intel Xeon).", "relaxation of the lowest candidates by B3LYP-D4 in C-PCM water, in PySCF, 5 runs (32 atoms): 400 to 710 s each on 16 vCPUs (AMD EPYC, Intel Xeon).", "vibrations by B3LYP-D4 in C-PCM water, in PySCF, 10 runs (32 atoms): 745 to 1,534 s each on 32 vCPUs (AMD EPYC, Intel Xeon).", "def2-TZVPD single points in PySCF, in four functionals in SMD water, and in ωB97M-V also in C-PCM and a vacuum, 14 runs (32 atoms): 857 to 1,320 s each on 8 vCPUs (AMD EPYC, Intel Xeon).", "search by a learned potential (OrbMol-v2) plus a model of solvation, 4 runs (11 to 21 atoms): 17 to 917 s each on 16 vCPUs (AMD EPYC, Intel Xeon).", "relaxation of the lowest candidates by B3LYP-D4 in C-PCM water, in PySCF, 6 runs (3 to 21 atoms): 17 to 841 s each on 4 vCPUs (AMD EPYC, Intel Xeon).", "vibrations by B3LYP-D4 in C-PCM water, in PySCF, 4 runs (3 to 12 atoms): 7 to 282 s each on 4 vCPUs (AMD EPYC).", "vibrations by B3LYP-D4 in C-PCM water, in PySCF, 2 runs (21 atoms): 289 to 324 s each on 16 vCPUs (AMD EPYC).", "def2-TZVPD single points in PySCF, in four functionals in SMD water, and in ωB97M-V also in C-PCM and a vacuum, 6 runs (3 to 21 atoms): 18 to 374 s each on 4 vCPUs (AMD EPYC, Intel Xeon).", "search by a learned potential (OrbMol-v2) plus a model of solvation, 2 runs (3 to 4 atoms): 10 to 60 s each on 4 vCPUs (AMD EPYC)."]}